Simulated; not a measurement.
{"material": "GdSi₂ on AlN(0001)", "family": "contacts to nitride semiconductors", "design": {"semiconductor": "AlN", "face": "(0001)", "contact": "GdSi2"}, "name": "GdSi₂ on AlN(0001)", "semiconductor": "AlN", "semiconductor_face": "(0001)", "contact": "GdSi2", "contact_structure": "ThSi₂ type", "contact_space_group": "I4_1/amd", "spin": "none, so any magnetic order is left out", "terminating_element": null, "segregated_element": null, "method": "Periodic cells of alternating semiconductor and contact, each with two interfaces and its own orientation of the contact, which takes the strain. The learned potential PET-MAD chose each cell's endings and arrangement. Our DFT code then relaxed all but the semiconductor's middle in r²SCAN (PAW, 480 eV). A barrier joins r²SCAN's Fermi level to the bulk's HSE06 band edges through the electrostatic potential in that middle, with spin–orbit coupling in the valence edge. It is the named face's, and the interface energy is the mean of that face's and the opposite one's. The interface energy is against the bulk semiconductor and the strained contact, whose strain energy is the learned potential's, at the chemical potentials given, which are in the middle of any range that is left free, and against the pure element for any added atoms. That with no reservoir has each cell at the potentials that favour it least, of those that the two crystals allow. A relaxation has settled once its forces are under 0.12 eV/Å and the next step promises under 0.03 eV, or once they are under 0.35 eV/Å and two steps have gained under 0.03 eV.", "check_against_measurements": {"summary": "This method failed its comparison with measurements on such contacts. Against published electron barriers of 13 contacts on GaN and AlN, it was 1.16 eV off (root mean square), though studies of n-type and p-type layers differ by more than that among themselves. Within one study, the difference between two contacts was 1.00 eV off, which is worse than the 0.42 eV of predicting none. AlGaN₂, BN, most compounds and interface energies are unchecked. That comparison came before the search was made to favour stoichiometric faces, and a rerun of most of its cases was still worse than predicting none. The calculated gaps of GaN and AlN are 3.15 and 5.61 eV, against a measured 3.43 (Liu et al., MRS Proceedings) and 6.02 (Physical Review B 82, 075208, 2010). So these values are this method's, and aren't known to be a real contact's.", "properties": {}}, "known_limit": "Where our DFT code holds a lanthanide's 4f shell in the core, it uses pslibrary's PAW files with an added f projector. That projector was set by agreement with VASP, so a repeat in VASP isn't wholly independent.", "notes": ["with one cell, the barrier is that of the arrangement found, and another search could give a different one", "on this polar face the barrier is rough, as the potential's slope in the semiconductor's middle is followed in a straight line to the face", "the 4f electrons of Gd are held in the core, as for a trivalent atom", "every interface is clean and at 0 K; the search lets the outer 3 to 4 Å of each crystal mix, which for a reactive metal can take up most or all of the contact, as that may be only 11 Å thick", "the search is short and can miss the lowest arrangement, and the barriers have no image lowering or band bending", "the k-mesh is shifted to leave out the zone's centre, so states at a band's very edge aren't sampled; a negative barrier means that the Fermi level lies in the band, and its size is rough", "VASP supplied the band edges' small steps from the k-mesh to the true extrema, and the spin–orbit shift", "the learned potential was given Y in place of Gd", "in choosing the cells, any more or less N than a stoichiometric face has was priced at whichever end of the semiconductor's range of chemical potentials favours it least", "the search could add or remove outer atoms, so the element that meets the contact needn't be the one that usually ends this face"], "electron_barrier_eV": 2.12, "hole_barrier_eV": 3.49, "hse06_band_gap_eV": 5.61, "interface_energy_J_per_m2": 1.16, "interface_energy_with_no_reservoir_J_per_m2": 1.4, "values_are": "means over the cells", "cells_without_a_result": 0, "barrier_standard_error_eV": 0.27, "barrier_standard_error_is": "from the 0.27 eV by which such a contact's cells usually scatter", "chemical_potentials_against_the_elements_eV": {"Al": -1.63, "N": -1.63, "Gd": -0.92, "Si": -0.46}, "cells": [{"contact_face": "(001)", "contact_strains_percent": [-2.6, -6.2], "area_angstrom2": 75.2, "formula": "Al81Gd25N81Si45", "electron_barrier_eV": 2.12, "hole_barrier_eV": 3.49, "interface_energy_J_per_m2": 1.16, "rough_electron_barrier_at_the_opposite_face_eV": 3.21, "k_mesh": [6, 2, 1], "largest_force_eV_per_angstrom": 0.097, "relaxation_settled": true, "thickest_mixed_layer_angstrom": 0.0, "contact_atoms": 70, "contact_atoms_over_3.6_angstrom_from_the_semiconductors": 54, "structure_from_the_learned_potential": {"lattice_angstrom": [[0.0, 5.38, 0.0], [-13.977, -2.69, 0.0], [2.322, -0.667, 40.538]], "species": ["Si", "Si", "Si", "Si", "Si", "Si", "Si", "Si", "Si", "Si", "Gd", "Gd", "Gd", "Gd", "Gd", "N", "N", "N", "N", "N", "N", "N", "N", "N", "Al", "Al", "Al", "Al", "Al", "Al", "Al", "Al", "Al", "N", "N", "N", "N", "N", "N", "N", "N", "N", "Al", "Al", "Al", "Al", "Al", "Al", "Al", "Al", "Al", "N", "N", "N", "N", "N", "N", "N", "N", "N", "Al", "Al", "Al", "Al", "Al", "Al", "Al", "Al", "Al", "N", "N", "N", "N", "N", "N", "N", "N", "N", "Al", "Al", "Al", "Al", "Al", "Al", "Al", "Al", "Al", "N", "N", "N", "N", "N", "N", "N", "N", "N", "Al", "Al", "Al", "Al", "Al", "Al", "Al", "Al", "Al", "N", "N", "N", "N", "N", "N", "N", "N", "N", "Al", "Al", "Al", "Al", "Al", "Al", "Al", "Al", "Al", "N", "N", "N", "N", "N", "N", "N", "N", "N", "Al", "Al", "Al", "Al", "Al", "Al", "Al", "Al", "Al", "N", "N", "N", "N", "N", "N", "N", "N", "N", "Al", "Al", "Al", "Al", "Al", "Al", "Al", "Al", "Al", "N", "N", "N", "N", "N", "N", "N", "N", "N", "Al", "Al", "Al", "Al", "Al", "Al", "Al", "Al", "Al", "Si", "Si", "Si", "Si", "Si", "Gd", "Gd", "Gd", "Gd", "Gd", "Si", "Si", "Si", "Si", "Si", "Si", "Si", "Si", "Si", "Si", "Gd", "Gd", "Gd", "Gd", "Gd", "Si", "Si", "Si", "Si", "Si", "Si", "Si", "Si", "Si", "Si", "Gd", "Gd", "Gd", "Gd", "Gd", "Si", "Si", "Si", "Si", "Si", "Si", "Si", "Si", "Si", "Si", "Gd", "Gd", "Gd", "Gd", "Gd"], "cartesian_positions_angstrom": [[-3.928, -0.211, -14.748], [-12.322, 2.458, -14.737], [-1.122, 2.497, -14.729], [-9.507, -0.193, -14.718], [-6.729, 2.469, -14.717], [-13.728, -1.595, -13.44], [-5.298, 1.143, -13.428], [-2.552, 3.829, -13.424], [-8.166, 3.774, -13.412], [-10.906, 1.164, -13.412], [-10.966, -1.521, -12.274], [-2.469, 1.132, -12.258], [-5.408, 3.828, -12.237], [-8.032, 1.038, -12.114], [-13.766, 1.047, -12.112], [-1.53, 2.636, -10.408], [-6.238, -0.06, -10.386], [-12.42, 0.002, -10.358], [-9.325, 0.015, -10.351], [-7.754, 2.58, -10.333], [-0.001, 5.264, -10.318], [-4.651, 2.769, -10.27], [-3.122, 0.082, -10.268], [-10.872, 2.786, -10.218], [-13.964, -0.983, -9.738], [-7.783, -0.98, -9.733], [-6.17, 1.754, -9.701], [-1.598, 4.449, -9.703], [-12.378, 1.804, -9.639], [-9.361, 1.817, -9.639], [-3.123, 1.87, -9.601], [-4.643, -0.827, -9.598], [-10.869, -0.812, -9.569], [-13.974, -0.912, -7.82], [-7.771, -0.913, -7.817], [-6.201, 1.778, -7.798], [-1.566, 4.468, -7.801], [-9.321, 1.79, -7.763], [-12.418, 1.786, -7.762], [-3.101, 1.811, -7.742], [-4.664, -0.88, -7.739], [-10.871, -0.875, -7.72], [-0.009, 5.371, -7.192], [-7.756, 2.682, -7.188], [-6.231, -0.003, -7.171], [-1.534, 2.687, -7.171], [-4.668, 2.693, -7.16], [-9.3, -0.001, -7.156], [-3.097, 0.004, -7.16], [-12.443, -0.003, -7.156], [-10.871, 2.691, -7.154], [-12.432, -0.002, -5.272], [-9.311, -0.002, -5.271], [-10.871, 2.688, -5.27], [-6.219, -0.001, -5.28], [-7.761, 2.689, -5.289], [-3.102, -0.0, -5.274], [-4.662, 2.689, -5.274], [-0.004, -0.001, -5.292], [-1.547, 2.689, -5.28], [-0.002, 1.788, -4.673], [-10.871, -0.896, -4.677], [-12.428, 1.793, -4.678], [-7.764, -0.902, -4.673], [-9.314, 1.794, -4.677], [-4.661, 4.485, -4.678], [-6.214, 1.791, -4.676], [-1.551, 4.481, -4.676], [-3.105, 1.795, -4.678], [0.0, 1.793, -2.781], [-10.871, -0.897, -2.781], [-12.424, 1.793, -2.781], [-7.765, -0.897, -2.781], [-9.318, 1.793, -2.781], [-4.659, 4.483, -2.781], [-6.212, 1.793, -2.781], [-1.553, 4.483, -2.781], [-3.106, 1.793, -2.781], [-12.424, 0.0, -2.193], [-9.318, 0.0, -2.193], [-10.871, 2.69, -2.193], [-6.212, 0.0, -2.193], [-7.765, 2.69, -2.193], [-3.106, 0.0, -2.193], [-4.659, 2.69, -2.193], [0.0, 0.0, -2.193], [-1.553, 2.69, -2.193], [-12.424, 0.0, -0.294], [-9.318, 0.0, -0.294], [-10.871, 2.69, -0.294], [-6.212, 0.0, -0.294], [-7.765, 2.69, -0.294], [-3.106, 0.0, -0.294], [-4.659, 2.69, -0.294], [0.0, 0.0, -0.294], [-1.553, 2.69, -0.294], [0.0, 1.793, 0.294], [-10.871, -0.897, 0.294], [-12.424, 1.793, 0.294], [-7.765, -0.897, 0.294], [-9.318, 1.793, 0.294], [-4.659, 4.483, 0.294], [-6.212, 1.793, 0.294], [-1.553, 4.483, 0.294], [-3.106, 1.793, 0.294], [0.0, 1.793, 2.193], [-10.871, -0.897, 2.193], [-12.424, 1.793, 2.193], [-7.765, -0.897, 2.193], [-9.318, 1.793, 2.193], [-4.659, 4.483, 2.193], [-6.212, 1.793, 2.193], [-1.553, 4.483, 2.193], [-3.106, 1.793, 2.193], [-12.424, 0.0, 2.781], [-9.318, 0.0, 2.781], [-10.871, 2.69, 2.781], [-6.212, 0.0, 2.781], [-7.765, 2.69, 2.781], [-3.106, 0.0, 2.781], [-4.659, 2.69, 2.781], [0.0, 0.0, 2.781], [-1.553, 2.69, 2.781], [-12.424, 0.001, 4.695], [-9.316, -0.002, 4.695], [-10.871, 2.688, 4.693], [-6.213, 0.004, 4.69], [-7.764, 2.692, 4.694], [-3.106, -0.002, 4.691], [-4.662, 2.689, 4.696], [0.001, 0.004, 4.688], [-1.55, 2.689, 4.696], [0.003, 1.791, 5.266], [-10.872, -0.897, 5.257], [-12.428, 1.795, 5.259], [-7.76, -0.896, 5.263], [-9.316, 1.794, 5.257], [-4.664, 4.486, 5.253], [-6.216, 1.792, 5.266], [-1.548, 4.486, 5.253], [-3.106, 1.792, 5.254], [-4.666, -0.891, 7.17], [-1.542, 4.49, 7.17], [-3.105, 1.79, 7.174], [-10.872, -0.9, 7.178], [-9.313, 1.793, 7.176], [-12.434, 1.799, 7.18], [-7.752, -0.892, 7.189], [-6.219, 1.793, 7.196], [-13.972, -0.899, 7.197], [-4.659, 2.697, 7.712], [-3.104, -0.013, 7.711], [-10.873, 2.68, 7.719], [-1.554, 2.701, 7.714], [-9.314, -0.004, 7.717], [-12.416, 0.011, 7.733], [-7.771, 2.699, 7.745], [-6.204, 0.004, 7.761], [-0.003, 0.001, 7.762], [-4.646, 2.694, 9.632], [-3.106, -0.038, 9.63], [-10.867, 2.656, 9.643], [-9.326, -0.023, 9.64], [-1.569, 2.704, 9.635], [-12.405, 0.022, 9.671], [-7.784, 2.712, 9.697], [-6.193, 0.02, 9.737], [-0.01, 0.019, 9.744], [-3.105, 1.775, 10.15], [-10.874, -0.922, 10.202], [-0.004, 1.836, 10.21], [-6.21, 1.833, 10.241], [-9.322, 1.767, 10.242], [-7.759, -0.875, 10.3], [-4.646, 4.465, 10.306], [-12.432, 1.801, 10.327], [-1.56, 4.471, 10.324], [-3.015, 0.478, 12.348], [-11.368, 3.166, 12.396], [-0.19, 3.114, 12.398], [-8.614, 0.443, 12.406], [-5.77, 3.115, 12.409], [-0.215, 0.441, 13.497], [-5.784, 0.453, 13.532], [-2.991, 3.188, 13.555], [-11.364, 0.498, 13.587], [-8.603, 3.157, 13.588], [-2.995, 0.506, 14.684], [-0.19, 3.135, 14.692], [-8.563, 0.472, 14.714], [-5.8, 3.147, 14.704], [-11.414, -2.186, 14.712], [-1.588, 1.81, 15.981], [-4.388, -0.868, 15.948], [-7.176, 1.81, 15.999], [-9.979, -0.873, 15.98], [-12.793, 1.818, 15.969], [-4.388, 1.818, 17.159], [-7.181, -0.88, 17.174], [-9.988, 1.819, 17.156], [-12.776, -0.872, 17.174], [-1.602, 4.504, 17.154], [-1.596, 1.815, 18.38], [-4.389, -0.874, 18.375], [-7.185, 1.81, 18.391], [-9.978, -0.871, 18.385], [-12.777, 1.816, 18.381], [-2.996, 3.157, 19.699], [-5.784, 0.463, 19.704], [-8.587, 3.154, 19.701], [-11.379, 0.47, 19.702], [-0.202, 0.465, 19.697], [-0.2, 3.157, 20.923], [-2.996, 0.465, 20.932], [-5.79, 3.155, 20.932], [-8.584, 0.466, 20.93], [-11.381, -2.222, 20.932], [-2.998, 3.152, 22.135], [-5.787, 0.465, 22.144], [-8.581, 3.159, 22.134], [-11.378, 0.466, 22.138], [-0.196, 0.469, 22.131], [-1.604, 4.508, 23.427], [-4.399, 1.819, 23.449], [-7.195, -0.868, 23.447], [-9.986, 1.819, 23.435], [-12.787, -0.865, 23.439], [-4.401, -0.875, 24.631], [-7.197, 1.822, 24.622], [-9.99, -0.879, 24.622], [-12.789, 1.825, 24.616], [-1.603, 1.815, 24.613]]}, "structure_relaxed_in_r2scan": {"lattice_angstrom": [[0.0, 5.38, 0.0], [-13.977, -2.69, 0.0], [2.333, -0.676, 40.696]], "species": ["Si", "Si", "Si", "Si", "Si", "Si", "Si", "Si", "Si", "Si", "Gd", "Gd", "Gd", "Gd", "Gd", "N", "N", "N", "N", "N", "N", "N", "N", "N", "Al", "Al", "Al", "Al", "Al", "Al", "Al", "Al", "Al", "N", "N", "N", "N", "N", "N", "N", "N", "N", "Al", "Al", "Al", "Al", "Al", "Al", "Al", "Al", "Al", "N", "N", "N", "N", "N", "N", "N", "N", "N", "Al", "Al", "Al", "Al", "Al", "Al", "Al", "Al", "Al", "N", "N", "N", "N", "N", "N", "N", "N", "N", "Al", "Al", "Al", "Al", "Al", "Al", "Al", "Al", "Al", "N", "N", "N", "N", "N", "N", "N", "N", "N", "Al", "Al", "Al", "Al", "Al", "Al", "Al", "Al", "Al", "N", "N", "N", "N", "N", "N", "N", "N", "N", "Al", "Al", "Al", "Al", "Al", "Al", "Al", "Al", "Al", "N", "N", "N", "N", "N", "N", "N", "N", "N", "Al", "Al", "Al", "Al", "Al", "Al", "Al", "Al", "Al", "N", "N", "N", "N", "N", "N", "N", "N", "N", "Al", "Al", "Al", "Al", "Al", "Al", "Al", "Al", "Al", "N", "N", "N", "N", "N", "N", "N", "N", "N", "Al", "Al", "Al", "Al", "Al", "Al", "Al", "Al", "Al", "Si", "Si", "Si", "Si", "Si", "Gd", "Gd", "Gd", "Gd", "Gd", "Si", "Si", "Si", "Si", "Si", "Si", "Si", "Si", "Si", "Si", "Gd", "Gd", "Gd", "Gd", "Gd", "Si", "Si", "Si", "Si", "Si", "Si", "Si", "Si", "Si", "Si", "Gd", "Gd", "Gd", "Gd", "Gd", "Si", "Si", "Si", "Si", "Si", "Si", "Si", "Si", "Si", "Si", "Gd", "Gd", "Gd", "Gd", "Gd"], "cartesian_positions_angstrom": [[-3.932, -0.218, -14.753], [-12.32, 2.465, -14.74], [-1.127, 2.494, -14.742], [-9.513, -0.195, -14.73], [-6.728, 2.473, -14.738], [-13.72, -1.586, -13.473], [-5.306, 1.138, -13.47], [-2.55, 3.827, -13.456], [-8.15, 3.785, -13.457], [-10.907, 1.169, -13.446], [-10.944, -1.516, -12.295], [-2.478, 1.129, -12.277], [-5.397, 3.825, -12.267], [-8.047, 1.058, -12.169], [-13.76, 1.067, -12.169], [-1.532, 2.643, -10.356], [-6.235, -0.054, -10.343], [-12.42, 0.004, -10.32], [-9.324, 0.016, -10.314], [-7.753, 2.592, -10.289], [-0.005, 5.276, -10.278], [-4.652, 2.764, -10.234], [-3.115, 0.08, -10.226], [-10.872, 2.784, -10.185], [-13.963, -0.974, -9.732], [-7.782, -0.97, -9.728], [-6.174, 1.758, -9.694], [-1.592, 4.453, -9.692], [-12.381, 1.804, -9.64], [-9.358, 1.816, -9.637], [-3.122, 1.868, -9.593], [-4.641, -0.829, -9.596], [-10.869, -0.814, -9.565], [-13.973, -0.91, -7.793], [-7.769, -0.91, -7.791], [-6.201, 1.78, -7.771], [-1.563, 4.47, -7.77], [-9.32, 1.791, -7.74], [-12.419, 1.788, -7.741], [-3.101, 1.813, -7.718], [-4.663, -0.879, -7.718], [-10.871, -0.873, -7.701], [-0.007, 5.373, -7.194], [-7.756, 2.684, -7.191], [-6.23, -0.001, -7.174], [-1.534, 2.689, -7.173], [-4.668, 2.695, -7.165], [-9.299, 0.001, -7.161], [-3.097, 0.006, -7.166], [-12.442, -0.0, -7.161], [-10.871, 2.693, -7.164], [-12.431, -0.001, -5.262], [-9.311, -0.0, -5.262], [-10.871, 2.69, -5.263], [-6.218, -0.0, -5.269], [-7.762, 2.69, -5.278], [-3.103, 0.001, -5.265], [-4.661, 2.691, -5.264], [-0.003, -0.0, -5.279], [-1.547, 2.69, -5.269], [-0.001, 1.789, -4.681], [-10.871, -0.894, -4.686], [-12.427, 1.794, -4.686], [-7.763, -0.901, -4.681], [-9.315, 1.795, -4.685], [-4.66, 4.486, -4.686], [-6.213, 1.793, -4.684], [-1.551, 4.482, -4.684], [-3.104, 1.796, -4.686], [0.0, 1.793, -2.781], [-10.871, -0.897, -2.781], [-12.424, 1.793, -2.781], [-7.765, -0.897, -2.781], [-9.318, 1.793, -2.781], [-4.659, 4.483, -2.781], [-6.212, 1.793, -2.781], [-1.553, 4.483, -2.781], [-3.106, 1.793, -2.781], [-12.424, 0.0, -2.193], [-9.318, 0.0, -2.193], [-10.871, 2.69, -2.193], [-6.212, 0.0, -2.193], [-7.765, 2.69, -2.193], [-3.106, 0.0, -2.193], [-4.659, 2.69, -2.193], [0.0, 0.0, -2.193], [-1.553, 2.69, -2.193], [-12.424, 0.0, -0.294], [-9.318, 0.0, -0.294], [-10.871, 2.69, -0.294], [-6.212, 0.0, -0.294], [-7.765, 2.69, -0.294], [-3.106, 0.0, -0.294], [-4.659, 2.69, -0.294], [0.0, 0.0, -0.294], [-1.553, 2.69, -0.294], [0.0, 1.793, 0.294], [-10.871, -0.897, 0.294], [-12.424, 1.793, 0.294], [-7.765, -0.897, 0.294], [-9.318, 1.793, 0.294], [-4.659, 4.483, 0.294], [-6.212, 1.793, 0.294], [-1.553, 4.483, 0.294], [-3.106, 1.793, 0.294], [0.0, 1.793, 2.193], [-10.871, -0.897, 2.193], [-12.424, 1.793, 2.193], [-7.765, -0.897, 2.193], [-9.318, 1.793, 2.193], [-4.659, 4.483, 2.193], [-6.212, 1.793, 2.193], [-1.553, 4.483, 2.193], [-3.106, 1.793, 2.193], [-12.424, 0.0, 2.781], [-9.318, 0.0, 2.781], [-10.871, 2.69, 2.781], [-6.212, 0.0, 2.781], [-7.765, 2.69, 2.781], [-3.106, 0.0, 2.781], [-4.659, 2.69, 2.781], [0.0, 0.0, 2.781], [-1.553, 2.69, 2.781], [-12.426, 0.002, 4.684], [-9.316, -0.003, 4.686], [-10.872, 2.687, 4.685], [-6.214, 0.006, 4.681], [-7.763, 2.693, 4.684], [-3.106, -0.002, 4.684], [-4.662, 2.689, 4.685], [0.001, 0.006, 4.68], [-1.55, 2.69, 4.685], [0.002, 1.793, 5.279], [-10.874, -0.896, 5.264], [-12.43, 1.795, 5.27], [-7.758, -0.895, 5.274], [-9.313, 1.794, 5.264], [-4.666, 4.486, 5.264], [-6.215, 1.794, 5.279], [-1.545, 4.486, 5.265], [-3.105, 1.794, 5.263], [-4.67, -0.892, 7.164], [-1.54, 4.489, 7.166], [-3.104, 1.794, 7.164], [-10.876, -0.898, 7.166], [-9.31, 1.793, 7.165], [-12.437, 1.798, 7.176], [-7.752, -0.892, 7.184], [-6.217, 1.794, 7.194], [-13.974, -0.897, 7.195], [-4.656, 2.698, 7.741], [-3.106, -0.012, 7.724], [-10.871, 2.68, 7.73], [-1.556, 2.702, 7.745], [-9.318, -0.004, 7.734], [-12.418, 0.011, 7.761], [-7.771, 2.7, 7.77], [-6.205, 0.005, 7.789], [-0.003, 0.003, 7.792], [-4.641, 2.693, 9.636], [-3.108, -0.038, 9.606], [-10.861, 2.654, 9.617], [-9.331, -0.025, 9.624], [-1.571, 2.704, 9.646], [-12.404, 0.021, 9.676], [-7.784, 2.711, 9.696], [-6.195, 0.019, 9.734], [-0.008, 0.019, 9.741], [-3.105, 1.762, 10.177], [-10.87, -0.934, 10.218], [-0.002, 1.839, 10.258], [-6.209, 1.836, 10.275], [-9.323, 1.759, 10.256], [-7.766, -0.871, 10.325], [-4.643, 4.466, 10.33], [-12.422, 1.808, 10.346], [-1.566, 4.478, 10.345], [-3.013, 0.456, 12.34], [-11.365, 3.147, 12.378], [-0.192, 3.103, 12.412], [-8.606, 0.442, 12.4], [-5.79, 3.11, 12.414], [-0.22, 0.415, 13.535], [-5.784, 0.428, 13.56], [-2.992, 3.167, 13.588], [-11.368, 0.474, 13.609], [-8.604, 3.144, 13.603], [-2.999, 0.482, 14.683], [-0.192, 3.11, 14.706], [-8.569, 0.455, 14.704], [-5.8, 3.124, 14.716], [-11.411, -2.21, 14.708], [-1.596, 1.786, 15.988], [-4.386, -0.89, 15.959], [-7.186, 1.79, 16.003], [-9.978, -0.892, 15.98], [-12.795, 1.801, 15.977], [-4.39, 1.799, 17.19], [-7.184, -0.895, 17.202], [-9.992, 1.806, 17.205], [-12.779, -0.892, 17.187], [-1.604, 4.49, 17.204], [-1.597, 1.803, 18.449], [-4.395, -0.892, 18.444], [-7.186, 1.801, 18.456], [-9.985, -0.887, 18.453], [-12.777, 1.798, 18.448], [-2.998, 3.145, 19.777], [-5.788, 0.452, 19.777], [-8.586, 3.148, 19.776], [-11.385, 0.454, 19.783], [-0.197, 0.457, 19.766], [-0.2, 3.15, 21.014], [-2.994, 0.456, 21.016], [-5.79, 3.146, 21.028], [-8.584, 0.46, 21.015], [-11.378, -2.236, 21.03], [-2.997, 3.15, 22.267], [-5.784, 0.455, 22.273], [-8.585, 3.152, 22.269], [-11.372, 0.458, 22.274], [-0.196, 0.459, 22.262], [-1.596, 4.494, 23.56], [-4.392, 1.805, 23.571], [-7.191, -0.881, 23.575], [-9.978, 1.806, 23.573], [-12.782, -0.882, 23.567], [-4.395, -0.886, 24.756], [-7.188, 1.81, 24.743], [-9.983, -0.886, 24.76], [-12.781, 1.811, 24.743], [-1.597, 1.8, 24.74]]}}], "notes_on_the_results": {"notes": ["the search could add or remove atoms at the chemical potentials given, as if from a reservoir, and the interface energy includes what that gained; had the two crystals been their only source, with pure elements left over, the same cells would give 1.40 J/m², or less if those elements reacted in turn"]}, "run_times": ["structure search with the learned potential PET-MAD (232 atoms): 1,094 s on 16 vCPUs (AMD EPYC).", "r²SCAN relaxation in our DFT code (232 atoms): 2,658 s on 16 vCPUs (AMD EPYC).", "r²SCAN single point in our DFT code (232 atoms): 916 s on 16 vCPUs (AMD EPYC)."]}